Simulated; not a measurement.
{"formula": "RbGe3TaO9", "space_group": "P-6c2", "property": "vacancy", "of": {"defect": "Ta vacancy", "charge": 0}, "method": {"name": "r²SCAN supercell, relaxed in a fixed cell", "program": "dft", "known_error": "In 25 pure metals the vacancy's energy was 0.3 eV from the measured one on average and up to 1.1 eV off, and five vacancies other than O's in compounds with a gap were 0.2 to 1.1 eV too low; no alloy or metallic compound was checked, and of magnetic compounds only two oxides, whose O vacancies were 0.3 and 0.9 eV too high."}, "notes": ["Only the neutral defect was calculated, though in a crystal with a gap a charged one may cost less.", "The values leave out spin–orbit coupling.", "The remaining notes are on the crystal's structure and ground state.", "In a wide-gap oxide of Ti, V, Nb, Ta, Mo or W, the gap in r²SCAN is typically 0 to 15% below the measured edge of absorption, by our tests."], "structure": {"cell": {"a": 7.071, "c": 10.194}, "sites": [["Rb", "2a", 0, 0, 0], ["Ge", "6k", 0.4539, 0.0441, 0.25], ["Ta", "2c", "1/3", "2/3", 0], ["O", "6k", 0.4031, 0.2641, 0.25], ["O", "12l", 0.1059, 0.4355, 0.1104]], "relaxed_in": "r²SCAN", "starting_structure": "a measured one from the Crystallography Open Database"}, "values": {"formation_energy_with_its_atom_put_in_its_element_eV": null, "element_as": null, "change_of_net_moment_muB": null}, "ground_state": {"method": "r²SCAN", "program": "dft", "energy_above_hull_meV_per_atom": 7, "magnetic_order": "none"}, "notes_on_the_results": {"notes": ["Its energy isn't settled. Of the 50 atoms over 5.1 Å away, it moves 2 by more than the 0.5 Å that is allowed. The largest such move is O's 0.81 Å, so the supercell may be too small for it, or the crystal unstable. In a supercell of 84 atoms that repeats every 10.2 Å, the calculation gave 17.27 eV for the vacancy, against bcc Ta (space group Im-3m). The cell's net moment changed by 1.00 μB. A lone vacancy's energy in this crystal may be very different, so nothing here counts as a value. A learned potential (PET-OMat) gave DFT its first guess. Seven further starting structures for DFT had a new bond or two between the vacancy's anions, or one anion moved into the empty site. One of the second kind gave the lowest form."]}, "run_times": {"this_property": ["The learned potential PET-OMat, relaxations of a supercell with a vacancy (83 atoms, 1 defect position): 3.5 min on 16 vCPUs (Intel Xeon).", "r²SCAN relaxation in a fixed cell, 19 runs (2×2×2 k-mesh): from 33 s (83 atoms, 7 steps) to 6.1 min (83 atoms, spin-polarised, 21 steps) on 16 vCPUs (AMD EPYC), summing to 34 min.", "r²SCAN single point, 22 runs: from 27 s (83 atoms, 2×2×2 k-mesh, spin-polarised) to 3.1 min (83 atoms, 3×3×3 k-mesh, spin-polarised) on 16 vCPUs (AMD EPYC), summing to 24 min.", "r²SCAN single point, 2 runs (28 atoms): 15 s (24 k-points) and 24 s (81 k-points) on 4 vCPUs (AMD EPYC).", "Together these used 17 vCPU-hours.", "Its runs, timed or not, include those on the perfect crystal, but not any shared ones behind its element's energy."]}}